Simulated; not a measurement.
{"series": "A free film of monoclinic (P2₁/c) ZrO2 with (011) faces, at its crystal's own lattice, bare", "what_changes": "the thickness", "about": "These values are gathered from the members' own records, and the series may have further members that aren't given here. A pair of members is compared in the methods that have both. The methods disagree on it if two put it in opposite orders, each by more than any stated margin, and it's otherwise too close to tell if one is within that margin. Signs are counted likewise. A percentage is null where the mean size is within the margin. Agreement between methods doesn't show that they're right.", "quantities": [{"quantity": "the mean surface energy of its two faces, in J/m²", "methods_and_checks": ["Single points, in VASP unless another code is named, on r²SCAN+rVV10 structures that the learned potential PET-MAD searched, at 0 K with static nuclei. One-shot HSE06 is HSE06's energy and levels on r²SCAN+rVV10's orbitals, without self-consistency. r²SCAN+rVV10's bare surface energies, as means over Wulff shapes, against 17 measured on oxides, nearly all by calorimetry on powders: 28% off on average (our mark is 25%), and 7 are too large in size; the changes between them are 79% off (mark 50%), and 37 of 49 go the right way. This missed our marks. The measurements disagree too: monoclinic ZrO2 has 3.45 J/m² by its heat of solution (Radha et al., 2009), and 1.93 by that of adsorbing water (Drazin and Castro, 2015). r²SCAN+rVV10's shifts of the outer atoms, against 18 from diffraction on TiO2, Al2O3, MgO and ZnO: 64% off on average (our mark is 40%), and 12 are too large in size; 16 of 18 have the right sign. This missed our marks. A search with twice the effort, from another seed, found a lower form, by over 0.02 J/m², in 0 of 40 bare films that keep their phase. The largest gain was 0.00 J/m², or 0% of their mean surface energy. The records give the forms so found, but a film with no such start may have missed as much."], "members": [{"member": "3 layers", "note": "Its cut leaves two unlike faces.", "r²SCAN+rVV10": 1.888, "r²SCAN": 1.672, "PBEsol": 1.582, "LDA": 1.834, "one-shot HSE06": 1.563, "HSE06": 1.562}, {"member": "4 layers", "r²SCAN+rVV10": 1.733, "r²SCAN": 1.527, "PBEsol": 1.426, "LDA": 1.622, "one-shot HSE06": 1.42, "HSE06": 1.42}, {"member": "5 layers", "note": "Its cut leaves two unlike faces.", "r²SCAN+rVV10": 1.949, "r²SCAN": 1.728, "PBEsol": 1.638, "LDA": 1.876, "one-shot HSE06": 1.626, "HSE06": 1.626}, {"member": "6 layers", "r²SCAN+rVV10": 1.795, "r²SCAN": 1.584, "PBEsol": 1.485, "LDA": 1.684, "one-shot HSE06": 1.481, "HSE06": 1.481, "PBEsol in Quantum ESPRESSO": 1.498}, {"member": "7 layers", "note": "Its cut leaves two unlike faces.", "r²SCAN+rVV10": 1.95, "r²SCAN": 1.726, "PBEsol": 1.636, "LDA": 1.872, "one-shot HSE06": 1.625, "HSE06": 1.624}, {"member": "8 layers", "r²SCAN+rVV10": 1.802, "r²SCAN": 1.589, "PBEsol": 1.49, "LDA": 1.689, "one-shot HSE06": 1.486, "HSE06": 1.486}, {"member": "10 layers", "r²SCAN+rVV10": 1.803, "r²SCAN": 1.589, "PBEsol": 1.491, "LDA": 1.691, "one-shot HSE06": 1.487}, {"member": "12 layers", "r²SCAN+rVV10": 1.802, "r²SCAN": 1.589, "PBEsol": 1.491, "LDA": 1.691, "one-shot HSE06": 1.486, "PBEsol in Quantum ESPRESSO": 1.506}, {"member": "16 layers", "r²SCAN+rVV10": 1.802, "r²SCAN": 1.586, "PBEsol": 1.489, "LDA": 1.69, "one-shot HSE06": 1.484}], "agreement": {"margin": 0.02, "all methods": {"on_each_member's_sign": {"agree": 9, "disagree": 0}, "on_each_pair's_order": {"agree": 25, "disagree": 0, "too_close_to_tell": 11}}, "r²SCAN against r²SCAN+rVV10": {"on_each_member's_sign": {"agree": 9, "disagree": 0}, "on_each_pair's_order": {"agree": 25, "disagree": 0, "too_close_to_tell": 11}, "mean_difference": -0.215, "mean_absolute_difference_as_percent_of_the_mean_size": 11.7, "mean_absolute_difference_in_changes_between_members_as_percent_of_their_mean_size": 7.4}, "PBEsol against r²SCAN+rVV10": {"on_each_member's_sign": {"agree": 9, "disagree": 0}, "on_each_pair's_order": {"agree": 25, "disagree": 0, "too_close_to_tell": 11}, "mean_difference": -0.311, "mean_absolute_difference_as_percent_of_the_mean_size": 16.9, "mean_absolute_difference_in_changes_between_members_as_percent_of_their_mean_size": 3.7}, "LDA against r²SCAN+rVV10": {"on_each_member's_sign": {"agree": 9, "disagree": 0}, "on_each_pair's_order": {"agree": 25, "disagree": 0, "too_close_to_tell": 11}, "mean_difference": -0.0972, "mean_absolute_difference_as_percent_of_the_mean_size": 5.3, "mean_absolute_difference_in_changes_between_members_as_percent_of_their_mean_size": 28.0}, "one-shot HSE06 against r²SCAN+rVV10": {"on_each_member's_sign": {"agree": 9, "disagree": 0}, "on_each_pair's_order": {"agree": 25, "disagree": 0, "too_close_to_tell": 11}, "mean_difference": -0.318, "mean_absolute_difference_as_percent_of_the_mean_size": 17.3, "mean_absolute_difference_in_changes_between_members_as_percent_of_their_mean_size": 6.5}, "HSE06 against r²SCAN+rVV10": {"on_each_member's_sign": {"agree": 6, "disagree": 0}, "on_each_pair's_order": {"agree": 13, "disagree": 0, "too_close_to_tell": 2}, "mean_difference": -0.32, "mean_absolute_difference_as_percent_of_the_mean_size": 17.3, "mean_absolute_difference_in_changes_between_members_as_percent_of_their_mean_size": 6.6}, "PBEsol in Quantum ESPRESSO against r²SCAN+rVV10": {"on_each_member's_sign": {"agree": 2, "disagree": 0}, "on_each_pair's_order": {"agree": 0, "disagree": 0, "too_close_to_tell": 1}, "mean_difference": -0.296, "mean_absolute_difference_as_percent_of_the_mean_size": 16.5, "mean_absolute_difference_in_changes_between_members_as_percent_of_their_mean_size": null}}}, {"quantity": "the film's energy over the compound's usual crystal, in meV per cation", "methods_and_checks": ["Single points, in VASP unless another code is named, on r²SCAN+rVV10 structures that the learned potential PET-MAD searched, at 0 K with static nuclei. One-shot HSE06 is HSE06's energy and levels on r²SCAN+rVV10's orbitals, without self-consistency. r²SCAN+rVV10's bare surface energies, as means over Wulff shapes, against 17 measured on oxides, nearly all by calorimetry on powders: 28% off on average (our mark is 25%), and 7 are too large in size; the changes between them are 79% off (mark 50%), and 37 of 49 go the right way. This missed our marks. The measurements disagree too: monoclinic ZrO2 has 3.45 J/m² by its heat of solution (Radha et al., 2009), and 1.93 by that of adsorbing water (Drazin and Castro, 2015). r²SCAN+rVV10's shifts of the outer atoms, against 18 from diffraction on TiO2, Al2O3, MgO and ZnO: 64% off on average (our mark is 40%), and 12 are too large in size; 16 of 18 have the right sign. This missed our marks. A search with twice the effort, from another seed, found a lower form, by over 0.02 J/m², in 0 of 40 bare films that keep their phase. The largest gain was 0.00 J/m², or 0% of their mean surface energy. The records give the forms so found, but a film with no such start may have missed as much."], "members": [{"member": "3 layers", "note": "Its cut leaves two unlike faces.", "r²SCAN+rVV10": 1490.1, "r²SCAN": 1319.7, "PBEsol": 1248.7, "LDA": 1447.5, "one-shot HSE06": 1233.5, "HSE06": 1232.9}, {"member": "4 layers", "r²SCAN+rVV10": 1025.8, "r²SCAN": 903.8, "PBEsol": 844.0, "LDA": 960.0, "one-shot HSE06": 840.3, "HSE06": 840.3}, {"member": "5 layers", "note": "Its cut leaves two unlike faces.", "r²SCAN+rVV10": 923.0, "r²SCAN": 818.4, "PBEsol": 775.7, "LDA": 888.1, "one-shot HSE06": 770.1, "HSE06": 769.9}, {"member": "6 layers", "r²SCAN+rVV10": 708.4, "r²SCAN": 625.0, "PBEsol": 586.1, "LDA": 664.5, "one-shot HSE06": 584.5, "HSE06": 584.4}, {"member": "7 layers", "note": "Its cut leaves two unlike faces.", "r²SCAN+rVV10": 659.6, "r²SCAN": 583.8, "PBEsol": 553.2, "LDA": 633.2, "one-shot HSE06": 549.6, "HSE06": 549.3}, {"member": "8 layers", "r²SCAN+rVV10": 533.2, "r²SCAN": 470.3, "PBEsol": 441.0, "LDA": 499.9, "one-shot HSE06": 439.8, "HSE06": 439.8}, {"member": "10 layers", "r²SCAN+rVV10": 426.9, "r²SCAN": 376.3, "PBEsol": 353.1, "LDA": 400.5, "one-shot HSE06": 352.1}, {"member": "12 layers", "r²SCAN+rVV10": 355.6, "r²SCAN": 313.5, "PBEsol": 294.1, "LDA": 333.6, "one-shot HSE06": 293.2}, {"member": "16 layers", "r²SCAN+rVV10": 266.6, "r²SCAN": 234.7, "PBEsol": 220.4, "LDA": 250.1, "one-shot HSE06": 219.6}], "agreement": {"margin": 3.0, "all methods": {"on_each_member's_sign": {"agree": 9, "disagree": 0}, "on_each_pair's_order": {"agree": 36, "disagree": 0}}, "r²SCAN against r²SCAN+rVV10": {"on_each_member's_sign": {"agree": 9, "disagree": 0}, "on_each_pair's_order": {"agree": 36, "disagree": 0}, "mean_difference": -82.6, "mean_absolute_difference_as_percent_of_the_mean_size": 11.6, "mean_absolute_difference_in_changes_between_members_as_percent_of_their_mean_size": 11.4}, "PBEsol against r²SCAN+rVV10": {"on_each_member's_sign": {"agree": 9, "disagree": 0}, "on_each_pair's_order": {"agree": 36, "disagree": 0}, "mean_difference": -119.0, "mean_absolute_difference_as_percent_of_the_mean_size": 16.8, "mean_absolute_difference_in_changes_between_members_as_percent_of_their_mean_size": 16.3}, "LDA against r²SCAN+rVV10": {"on_each_member's_sign": {"agree": 9, "disagree": 0}, "on_each_pair's_order": {"agree": 36, "disagree": 0}, "mean_difference": -34.6, "mean_absolute_difference_as_percent_of_the_mean_size": 4.9, "mean_absolute_difference_in_changes_between_members_as_percent_of_their_mean_size": 3.8}, "one-shot HSE06 against r²SCAN+rVV10": {"on_each_member's_sign": {"agree": 9, "disagree": 0}, "on_each_pair's_order": {"agree": 36, "disagree": 0}, "mean_difference": -123.0, "mean_absolute_difference_as_percent_of_the_mean_size": 17.3, "mean_absolute_difference_in_changes_between_members_as_percent_of_their_mean_size": 17.3}, "HSE06 against r²SCAN+rVV10": {"on_each_member's_sign": {"agree": 6, "disagree": 0}, "on_each_pair's_order": {"agree": 15, "disagree": 0}, "mean_difference": -154.0, "mean_absolute_difference_as_percent_of_the_mean_size": 17.3, "mean_absolute_difference_in_changes_between_members_as_percent_of_their_mean_size": 17.6}}}, {"quantity": "the film's gap, in eV", "methods_and_checks": ["Single points, in VASP unless another code is named, on r²SCAN+rVV10 structures that the learned potential PET-MAD searched, at 0 K with static nuclei. One-shot HSE06 is HSE06's energy and levels on r²SCAN+rVV10's orbitals, without self-consistency. The crystals' ionisation energies in HSE06, one-shot or self-consistent, against 9 from photoemission on oxides and GaN: 7% off on average (our mark is 10%), and 3 are too large in size; the changes between them are 71% off (mark 50%), and 24 of 27 go the right way. This missed our marks. A search with twice the effort, from another seed, found a lower form, by over 0.02 J/m², in 0 of 40 bare films that keep their phase. The largest gain was 0.00 J/m², or 0% of their mean surface energy. The records give the forms so found, but a film with no such start may have missed as much. One-shot gaps are wider than self-consistent ones by 10% in TiO2, 32% in CeO2, and within 5% of them in our other compounds that had both."], "members": [{"member": "3 layers", "note": "Its cut leaves two unlike faces.", "r²SCAN+rVV10": 3.86, "one-shot HSE06": 5.0, "HSE06": 4.87}, {"member": "4 layers", "r²SCAN+rVV10": 4.25, "one-shot HSE06": 5.44, "HSE06": 5.33}, {"member": "5 layers", "note": "Its cut leaves two unlike faces.", "r²SCAN+rVV10": 3.98, "one-shot HSE06": 5.18, "HSE06": 5.06}, {"member": "6 layers", "r²SCAN+rVV10": 4.2, "one-shot HSE06": 5.38, "HSE06": 5.28}, {"member": "7 layers", "note": "Its cut leaves two unlike faces.", "r²SCAN+rVV10": 3.93, "one-shot HSE06": 5.13, "HSE06": 5.02}, {"member": "8 layers", "r²SCAN+rVV10": 4.19, "one-shot HSE06": 5.38, "HSE06": 5.28}, {"member": "10 layers", "r²SCAN+rVV10": 4.18, "one-shot HSE06": 5.37}, {"member": "12 layers", "r²SCAN+rVV10": 4.18, "one-shot HSE06": 5.36}, {"member": "16 layers", "r²SCAN+rVV10": 4.17, "one-shot HSE06": 5.34}], "agreement": {"margin": 0.05, "all methods": {"on_each_member's_sign": {"agree": 9, "disagree": 0}, "on_each_pair's_order": {"agree": 23, "disagree": 0, "too_close_to_tell": 13}}, "one-shot HSE06 against r²SCAN+rVV10": {"on_each_member's_sign": {"agree": 9, "disagree": 0}, "on_each_pair's_order": {"agree": 24, "disagree": 0, "too_close_to_tell": 12}, "mean_difference": 1.18, "mean_absolute_difference_as_percent_of_the_mean_size": 28.8, "mean_absolute_difference_in_changes_between_members_as_percent_of_their_mean_size": 12.9}, "HSE06 against r²SCAN+rVV10": {"on_each_member's_sign": {"agree": 6, "disagree": 0}, "on_each_pair's_order": {"agree": 11, "disagree": 0, "too_close_to_tell": 4}, "mean_difference": 1.07, "mean_absolute_difference_as_percent_of_the_mean_size": 26.3, "mean_absolute_difference_in_changes_between_members_as_percent_of_their_mean_size": 14.5}}}, {"quantity": "the crystal's ionisation energy through the film's faces, as their mean, in eV", "methods_and_checks": ["Single points, in VASP unless another code is named, on r²SCAN+rVV10 structures that the learned potential PET-MAD searched, at 0 K with static nuclei. One-shot HSE06 is HSE06's energy and levels on r²SCAN+rVV10's orbitals, without self-consistency. The crystals' ionisation energies in HSE06, one-shot or self-consistent, against 9 from photoemission on oxides and GaN: 7% off on average (our mark is 10%), and 3 are too large in size; the changes between them are 71% off (mark 50%), and 24 of 27 go the right way. This missed our marks. A search with twice the effort, from another seed, found a lower form, by over 0.02 J/m², in 0 of 40 bare films that keep their phase. The largest gain was 0.00 J/m², or 0% of their mean surface energy. The records give the forms so found, but a film with no such start may have missed as much. One-shot gaps are wider than self-consistent ones by 10% in TiO2, 32% in CeO2, and within 5% of them in our other compounds that had both."], "members": [{"member": "3 layers", "note": "Its cut leaves two unlike faces.", "r²SCAN+rVV10": 6.76, "one-shot HSE06": 7.49, "HSE06": 7.45}, {"member": "4 layers", "r²SCAN+rVV10": 6.32, "one-shot HSE06": 7.06, "HSE06": 6.98}, {"member": "5 layers", "note": "Its cut leaves two unlike faces.", "r²SCAN+rVV10": 6.53, "one-shot HSE06": 7.26, "HSE06": 7.19}, {"member": "6 layers", "r²SCAN+rVV10": 6.28, "one-shot HSE06": 7.0, "HSE06": 6.92}, {"member": "7 layers", "note": "Its cut leaves two unlike faces.", "r²SCAN+rVV10": 6.49, "one-shot HSE06": 7.21, "HSE06": 7.14}, {"member": "8 layers", "r²SCAN+rVV10": 6.29, "one-shot HSE06": 7.02, "HSE06": 6.94}, {"member": "10 layers", "r²SCAN+rVV10": 6.28, "one-shot HSE06": 7.01}, {"member": "12 layers", "r²SCAN+rVV10": 6.28, "one-shot HSE06": 7.01}, {"member": "16 layers", "r²SCAN+rVV10": 6.28, "one-shot HSE06": 7.01}], "agreement": {"margin": 0.05, "all methods": {"on_each_member's_sign": {"agree": 9, "disagree": 0}, "on_each_pair's_order": {"agree": 20, "disagree": 0, "too_close_to_tell": 16}}, "one-shot HSE06 against r²SCAN+rVV10": {"on_each_member's_sign": {"agree": 9, "disagree": 0}, "on_each_pair's_order": {"agree": 20, "disagree": 0, "too_close_to_tell": 16}, "mean_difference": 0.729, "mean_absolute_difference_as_percent_of_the_mean_size": 11.4, "mean_absolute_difference_in_changes_between_members_as_percent_of_their_mean_size": 3.5}, "HSE06 against r²SCAN+rVV10": {"on_each_member's_sign": {"agree": 6, "disagree": 0}, "on_each_pair's_order": {"agree": 11, "disagree": 0, "too_close_to_tell": 4}, "mean_difference": 0.658, "mean_absolute_difference_as_percent_of_the_mean_size": 10.2, "mean_absolute_difference_in_changes_between_members_as_percent_of_their_mean_size": 8.8}}}, {"quantity": "the mean surface stress, in N/m", "methods_and_checks": ["Single points, in VASP unless another code is named, on r²SCAN+rVV10 structures that the learned potential PET-MAD searched, at 0 K with static nuclei. One-shot HSE06 is HSE06's energy and levels on r²SCAN+rVV10's orbitals, without self-consistency. It hasn't been checked against measurements. A search with twice the effort, from another seed, found a lower form, by over 0.02 J/m², in 0 of 40 bare films that keep their phase. The largest gain was 0.00 J/m², or 0% of their mean surface energy. The records give the forms so found, but a film with no such start may have missed as much."], "members": [{"member": "3 layers", "note": "Its cut leaves two unlike faces.", "r²SCAN+rVV10": 1.8}, {"member": "4 layers", "r²SCAN+rVV10": -0.09}, {"member": "5 layers", "note": "Its cut leaves two unlike faces.", "r²SCAN+rVV10": 1.69}, {"member": "6 layers", "r²SCAN+rVV10": 0.25}, {"member": "7 layers", "note": "Its cut leaves two unlike faces.", "r²SCAN+rVV10": 1.62}, {"member": "8 layers", "r²SCAN+rVV10": 0.34}, {"member": "10 layers", "r²SCAN+rVV10": 0.37}, {"member": "12 layers", "r²SCAN+rVV10": 0.4}, {"member": "16 layers", "r²SCAN+rVV10": 0.37}]}]}